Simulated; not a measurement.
{"formula": "BaSnTe2", "space_group": "P4/mmm", "property": "orbital make-up of the electronic states", "method": {"name": "r²SCAN+rVV10, with Löwdin's projections of the states", "program": "our DFT code", "known_error": "In our tests on 61 crystals, our DFT code and VASP agreed within 0.05 eV on a centre and 1 point on a share nine times in ten, but another choice of orbitals often changes a share by 10 to 60% of itself, and typically moves a centre by 0.1 eV, or by 0.3 for an early metal's d and 0.7 for a metal's p."}, "notes": ["Our DFT code projects the states on free atoms' orbitals, made orthogonal by Löwdin's method, and our own script averages over energy, so counts and shares are approximate.", "A shell's centre is the mean energy of the middle 80% of its filled states, over all its element's atoms, and its marks are the means around their 10% and 90% points. Its count includes its share of the bonds, so a formally empty shell has one too.", "Energies are from the valence-band top, and states are counted down to −17 eV. A shell may have gaps between its marks, so its centre is a mean and needn't be a level. Weight in a distant band can pull a mark far out, and the centre too.", "The shares of the highest filled and the lowest empty state are means over any states that are degenerate with them. Those within 0.3 eV can differ, since a flatter band nearby can outweigh that state.", "The rest of the states lies in shells that aren't named, such as most elements' outer s, or in no orbital, as between the atoms. Most metals' empty p shells aren't projected on, so their neighbours' counts and shares take in part of that weight.", "The empty d shell of Ba is projected on for the shares, and not for the counts.", "The d shell of Ba is wide enough to take in part of the neighbours' states, so its weight in the filled states can be too high.", "These states are calculated without spin–orbit coupling, which would split Ba 5p, Sn 5p and Te 5p.", "The remaining notes are on the crystal's structure and ground state.", "Without spin–orbit coupling, a narrow gap in r²SCAN+rVV10 of a compound of Sb, Te, Hg or Tl can be too wide as well as too narrow.", "With spin–orbit coupling a gap in r²SCAN+rVV10 is usually too narrow, so it needn't be nearer the real one than the gap without."], "structure": {"cell": {"a": 4.753, "c": 6.727}, "sites": [["Ba", "1a", 0, 0, 0], ["Sn", "1d", 0.5, 0.5, 0.5], ["Te", "1b", 0, 0, 0.5], ["Te", "1c", 0.5, 0.5, 0]], "relaxed_in": "r²SCAN+rVV10", "starting_structure": "a calculated one from the Open Quantum Materials Database"}, "values": {"filled_shells": {"Ba 5p": {"electrons_per_atom": 6.0, "centre_eV": -12.81, "lower_mark_eV": -13.0, "upper_mark_eV": -11.7}, "Sn 5s": {"electrons_per_atom": 1.9, "centre_eV": -6.14, "lower_mark_eV": -7.9, "upper_mark_eV": -1.4}, "Sn 5p": {"electrons_per_atom": 1.8, "centre_eV": null, "lower_mark_eV": null, "upper_mark_eV": -1.1}, "Te 5s": {"electrons_per_atom": 1.8, "centre_eV": -10.21, "lower_mark_eV": -11.5, "upper_mark_eV": -9.0}, "Te 5p": {"electrons_per_atom": 4.9, "centre_eV": -1.67, "lower_mark_eV": -3.6, "upper_mark_eV": -0.8}}, "shares_within_0.3_eV_of_the_valence_band_top_percent": {"Te 5p": 59, "Sn 5s": 24, "Ba 5d": 8, "Sn 5p": 7, "Te 5s": 1, "the rest": 1}, "shares_within_0.3_eV_of_the_conduction_band_bottom_percent": {"Sn 5p": 81, "Te 5s": 9, "Te 5p": 5, "Sn 5s": 1, "the rest": 4}, "shares_of_the_highest_filled_state_percent": {"Te 5p": 49, "Sn 5s": 33, "Ba 5d": 18, "the rest": 1}, "shares_of_the_lowest_empty_state_percent": {"Sn 5p": 83, "Te 5s": 14, "the rest": 4}}, "ground_state": {"method": "r²SCAN+rVV10", "program": "our DFT code", "energy_above_hull_meV_per_atom": 97, "magnetic_order": "none"}, "notes_on_the_results": {"notes": ["Part of Sn 5p lies far down, among the s bands, which pull its lower mark down to −7.9 eV, and can pull its centre too, which comes out at −2.70 eV, so neither is given as a value.", "The highest energy at which Ba 5p holds most of the states is −12.60 eV, and the next band begins 1.50 eV above that.", "The remaining notes are on the crystal's structure and ground state.", "Another structure of this formula, one built by analogy with a form of BaSnS₂, in space group P2_1/c, lies 72 meV per atom below the crystal."]}, "run_times": {"this_property": ["Our DFT code, r²SCAN+rVV10 single point with density of states, 2 runs (4 atoms, 180 k-points, 1,296-point k-mesh for the density of states): 35 to 36 s each on 4 vCPUs (Intel Xeon).", "Of these, the runs added for the analysis of the shells (methods run: r²SCAN+rVV10) used 2.4 vCPU-minutes.", "Of these, the runs added for the analysis of the band edges (methods run: r²SCAN+rVV10) used 2.3 vCPU-minutes.", "A calculation may also rest on runs that weren't added for it."]}}